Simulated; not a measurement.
{"formula": "Ca3MgSn2", "space_group": "Ibam", "property": "electric field gradients and quadrupole couplings", "method": {"name": "r²SCAN", "program": "dft", "known_error": "In our tests on 74 crystals, 83 quadrupole couplings of various elements lay typically 10% from the measured ones, and within 25% four times in five, though small ones can be far off."}, "notes": ["The gradients are for atoms at rest. Vzz is the tensor's principal value of largest size. A coupling is the size of eQVzz/h, for the isotope's tabulated quadrupole moment Q (Stone, IAEA, INDC(NDS)-0833, 2021). A site's number counts its element's sites in the structure's order.", "Spin–orbit coupling is left out, which can move the gradients at and beside Sn. In our tests it moved some heavy elements' by next to nothing, and Bi's in Bi₂Se₃ by over half."], "caution": "Some of these results are doubtful; see the notes after them.", "values": {"sites": {"Ca1": {"Vzz_1e21_V_per_m2": 1.0, "asymmetry": 0.19, "isotope": "43Ca", "quadrupole_coupling_size_MHz": 0.982, "highest_NQR_line_MHz": 0.21}, "Ca2": {"Vzz_1e21_V_per_m2": 1.3, "asymmetry": 0.51, "isotope": "43Ca", "quadrupole_coupling_size_MHz": 1.28, "highest_NQR_line_MHz": 0.267}, "Mg": {"Vzz_1e21_V_per_m2": 0.34, "asymmetry": 0.1, "Vzz_axis": "along c (towards a neighbouring Mg)", "isotope": "25Mg", "quadrupole_coupling_size_MHz": 1.62, "highest_NQR_line_MHz": 0.486}, "Sn": {"Vzz_1e21_V_per_m2": 11.9, "asymmetry": 0.85}}}, "structure": {"cell": {"a": 6.885, "b": 15.825, "c": 6.721}, "sites": [["Ca", "4a", 0, 0, 0.25], ["Ca", "8j", 0.2206, 0.3229, 0], ["Mg", "4b", 0.5, 0, 0.25], ["Sn", "8j", 0.24, 0.6217, 0]], "relaxed_in": "r²SCAN", "starting_structure": "a calculated one from the Alexandria database"}, "ground_state": {"method": "r²SCAN", "program": "dft", "energy_above_hull_meV_per_atom": 74, "magnetic_order": "none"}, "notes_on_the_results": {"notes": ["Where the asymmetry is near 1, Vzz's sign and axis say little.", "The remaining notes are on the crystal's structure and ground state.", "In r²SCAN, a gap as narrow as this crystal's is often half the real one, or less."]}, "run_times": {"this_property": ["r²SCAN single point with electric field gradients (12 atoms, 120 k-points): 20 s on 4 vCPUs (AMD EPYC)."]}}